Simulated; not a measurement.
{"formula": "Ti3MoC4", "space_group": "R-3m", "property": "surface energy and work function", "of": {"face": "(0 1 -1 8)", "termination": "Ti3MoC4, with Ti3MoC4 at 2.17 Å beneath it as cut"}, "method": {"name": "r²SCAN on a slab", "program": "dft", "known_error": "In our r²SCAN tests, work functions were 0.2 eV too low on average and up to 0.7 (37 faces of 16 crystals), and five elements' mean surface energies within 21% of measurement; compounds' are untested."}, "notes": ["The surface stress is rough: in our test on one face of a metal, it went from 0.8 to 1.9 N/m with the mesh and the thickness.", "The slab is bare and stoichiometric. A learned potential (PET-OMat) chose its cut and starting positions, from which r²SCAN relaxed it. A reconstruction may have been missed, and no other thickness was tried."], "caution": "The crystal's structure or ground state is in some doubt; see the notes after the results.", "values": {"surface_energy_J_per_m2": 1.55, "work_function_eV": 4.01, "tensile_surface_stress_averaged_over_directions_N_per_m": 3.6, "outer_atoms_move_out_from_slab_middle_A": {"Ti": -0.09, "C": 0.03, "Mo": -0.18}}, "structure": {"cell": {"a": 3.056, "c": 30.126}, "sites": [["Ti", "3a", 0, 0, 0], ["Ti", "6c", 0, 0, 0.2504], ["Mo", "3b", 0, 0, 0.5], ["C", "6c", 0, 0, 0.1247], ["C", "6c", 0, 0, 0.375]], "relaxed_in": "r²SCAN", "starting_structure": "a calculated one, made by putting other elements into a structure from the Materials Project or the Crystallography Open Database and relaxing it with the learned potential PET-OMat", "slab": {"atoms": 40, "thickness_A": 10.8, "surface_cell": {"a": 3.06, "b": 12.27, "gamma": 90.0}}}, "ground_state": {"method": "r²SCAN", "program": "dft", "energy_above_hull_meV_per_atom": 62, "magnetic_order": "none"}, "notes_on_the_results": {"notes": ["The cut breaks 26.7 Ti–Ti (3.06 Å), 16.0 Ti–C (2.16 to 2.17 Å), 10.7 Ti–Mo (3.08 Å), 5.3 Mo–C (2.17 Å) and 5.3 Mo–Mo (3.06 Å) bonds per nm², for the two new faces together.", "The remaining notes are on the crystal's structure and ground state.", "Another structure of this formula, one from Alexandria in space group I4/mmm, lies 20 meV per atom below the crystal."]}, "run_times": {"this_property": ["The learned potential PET-OMat, first guess at the structure, which DFT may not use (8 atoms): 12 s on 4 vCPUs (Intel Xeon).", "The learned potential PET-OMat, screening and relaxations of candidate slabs, 3 runs (at most 112 atoms): from 28 s (1 face) to 1.9 min (13 faces) on 16 vCPUs, summing to 3.0 min.", "r²SCAN relaxation in a fixed cell (40 atoms, 36 k-points, cell with vacuum, 6 steps): 4 s on one H100 GPU.", "r²SCAN single point, 2 runs: 42 s (8 atoms, 2,700 k-points) and 2.5 min (40 atoms, 90 k-points, cell with vacuum) on 4 vCPUs.", "r²SCAN relaxation in a fixed cell, 2 runs (32 atoms, cell with vacuum, 5 steps): 25 s (84 k-points) and 30 s (48 k-points) on 16 vCPUs (AMD EPYC).", "r²SCAN single point, 4 runs: from 23 s (8 atoms, 2,700 k-points) to 43 s (16 atoms, 1,386 k-points) on 16 vCPUs (AMD EPYC), summing to 2.3 min.", "Together these used 1.9 vCPU-hours and 4 s of an H100.", "These runs were for 3 cuts of its faces together."]}}